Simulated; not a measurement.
{"formula": "AgMgSe2", "space_group": "P4/mmm", "property": "relaxed structure and formation energy", "method": {"name": "r²SCAN", "program": "dft", "known_error": "On compounds other than oxides and halides in our tests, it missed measured formation enthalpies by 0.06 eV per atom and volumes by 1.6% on average. Its competing phases and elements may have used any of our builds. Put on one zero, their energies agreed within 0.13 meV per atom in nine of ten, but about one magnetic run in fifty ended in another state."}, "notes": ["A learned potential took the relaxation's first steps, and DFT finished it. No distortion of lower symmetry was looked for, except any that an order of spins or orbitals brings, so the crystal may be unstable against one.", "The hull is built from a list of measured and predicted phases of these elements, in the same method. Most of those were relaxed by a learned potential and then loosely by DFT, which in a few left the potential's cell as it was.", "In our tests the cohesive energies of 22 transition metals missed by 0.4 eV per atom on average, and a compound carries its elements' errors in proportion.", "The states at the Fermi level are averaged over about 0.1 eV.", "A label such as Se1 counts that element's sites, in the structure's order.", "The formation energy is relative to fcc Ag, hcp Mg and trigonal Se.", "Our list of phases has no other structure of this formula, so none was compared."], "structure": {"cell": {"a": 3.878, "c": 5.463}, "sites": [["Ag", "1a", 0, 0, 0], ["Mg", "1d", 0.5, 0.5, 0.5], ["Se", "1b", 0, 0, 0.5], ["Se", "1c", 0.5, 0.5, 0]], "relaxed_in": "r²SCAN", "before_relaxation": {"source": "a calculated one from the Alexandria database", "space_group": "P4/mmm", "cell": {"a": 3.904, "c": 5.511}, "sites": [["Ag", "1a", 0, 0, 0], ["Mg", "1d", 0.5, 0.5, 0.5], ["Se", "1b", 0, 0, 0.5], ["Se", "1c", 0.5, 0.5, 0]]}}, "values": {"formation_energy_eV_per_atom": -0.761, "energy_above_hull_meV_per_atom": 31, "cohesive_energy_eV_per_atom": 3.17, "band_gap_eV": 0.0, "states_at_fermi_level_per_eV_per_atom": 0.29, "unenhanced_sommerfeld_coefficient_mJ_per_K2_per_mol_of_atoms": 0.69, "density_g_per_cm3": 5.86, "volume_Å3_per_atom": 20.53, "magnetic_order": "none", "dimensions_of_bonding": 3, "is_polar": false, "nearest_neighbours_Å": {"Ag–Se": 2.73, "Mg–Se": 2.73}, "neighbours": {"Ag": "6 Se (2 at 2.73 and 4 at 2.74 Å) [AgSe₆ octahedron]", "Mg": "6 Se (2 at 2.73 and 4 at 2.74 Å) [MgSe₆ octahedron]", "Se1": "2 Ag at 2.73 Å and 4 Mg at 2.74 Å", "Se2": "2 Mg at 2.73 Å and 4 Ag at 2.74 Å"}, "shortest_distances_of_other_pairs_Å": {"Ag–Mg": 3.87, "Ag–Ag": 3.88, "Mg–Mg": 3.88}, "lowest_mixture_of_other_formulas": [{"formula": "MgSe", "space_group": "P6_3mc", "share_of_atoms": 0.5, "formation_energy_eV_per_atom": -1.473, "structure_is_from": "the Materials Project"}, {"formula": "AgSe2", "space_group": "Pnnm", "share_of_atoms": 0.25, "formation_energy_eV_per_atom": -0.088, "structure_is_by_analogy": true}, {"formula": "Ag2Se", "space_group": "P2_12_12_1", "share_of_atoms": 0.25, "formation_energy_eV_per_atom": -0.132, "structure_is_from": "the Materials Project"}], "energy_above_that_mixture_meV_per_atom": 31}, "notes_on_the_results": {"notes": ["Through its 6 Se, Ag shares edges with 4 Ag and 8 Mg, and corners with 6 Ag (Ag–Se–Ag 180°). Through its 6 Se, Mg shares edges with 8 Ag and 4 Mg, and corners with 6 Mg (Mg–Se–Mg 180°).", "The MgSe in the mixture lies 11 meV per atom below a measured form, which is in space group Fm-3m (COD 9008673).", "No lower state came from starting with parallel or opposed spins."]}, "run_times": {"relaxation_and_ground_state": ["The learned potential PET-MAD, first guess at the structure, which DFT may not use (4 atoms): 13 s on 4 vCPUs (Intel Xeon).", "r²SCAN single point, 13 runs: from 4 s (4 atoms, 392 k-points, light settings) to 14 s (8 atoms, 256 k-points, spin-polarised, light settings) on 4 vCPUs (AMD EPYC), summing to 99 s.", "r²SCAN relaxation (4 atoms, 490 k-points, 5 steps): 11 s on 4 vCPUs (AMD EPYC).", "r²SCAN relaxation (4 atoms, 2,592 k-points, 5 steps): 10 s on 16 vCPUs (AMD EPYC).", "r²SCAN single point with band energies (4 atoms, 490 k-points, bands at 258 k-points): 9 s on 4 vCPUs (AMD EPYC).", "Together these used 11 vCPU-minutes."]}}